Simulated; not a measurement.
{"formula": "La4PTe2S", "space_group": "P2/m", "property": "relaxed structure and formation energy", "method": {"name": "r²SCAN+rVV10", "program": "dft"}, "notes": ["A learned potential took the relaxation's first steps, and DFT finished it. No distortion of lower symmetry was looked for, except any that an order of spins or orbitals brings, so the crystal may be unstable against one.", "The values with spin–orbit coupling rest on a further run, with no atom moved. All the others leave it out.", "The hull is built from a list of measured and predicted phases of these elements, in the same method. Most of those were relaxed by a learned potential and then loosely by DFT, which in a few left the potential's cell as it was.", "The states at the Fermi level are averaged over about 0.1 eV.", "A label such as La1 counts that element's sites, in the structure's order.", "The formation energy is relative to double hcp La, black P (measured enthalpies usually start from red P or else from white P, which lies higher), trigonal Te and orthorhombic S₈.", "Our list of phases has no other structure of this formula, so none was compared."], "values": {"formation_energy_eV_per_atom": -2.039, "energy_above_hull_meV_per_atom": 0, "cohesive_energy_eV_per_atom": 5.61, "band_gap_eV": 0.0, "states_at_fermi_level_per_eV_per_atom": 0.44, "unenhanced_sommerfeld_coefficient_mJ_per_K2_per_mol_of_atoms": 1.04, "density_g_per_cm3": 6.06, "volume_Å3_per_atom": 29.91, "magnetic_order": "none", "formation_energy_with_spin_orbit_eV_per_atom": -2.037, "band_gap_with_spin_orbit_eV": 0.0, "states_at_fermi_level_with_spin_orbit_per_eV_per_atom": 0.44, "dimensions_of_bonding": 3, "is_polar": false, "nearest_neighbours_Å": {"La–P": 2.94, "La–S": 2.96, "La–Te": 3.26}, "neighbours": {"La1": "1 P at 2.94 Å, 2 S at 2.96 Å, 3 Te (2 at 3.26 and 1 at 3.29 Å) and 3 La (2 at 4.03 and 1 at 4.05 Å) [LaPS₂Te₃ octahedron, angles 83 to 94°]", "La2": "2 P at 2.95 Å, 1 S at 2.97 Å, 3 Te (1 at 3.26 and 2 at 3.27 Å) and 3 La (1 at 4.01 and 2 at 4.03 Å) [LaP₂STe₃ octahedron, angles 83 to 94°]", "P": "6 La (2 at 2.94 and 4 at 2.95 Å)", "Te1": "6 La at 3.26 Å", "Te2": "6 La (4 at 3.27 and 2 at 3.29 Å)", "S": "6 La (4 at 2.96 and 2 at 2.97 Å)"}, "lowest_mixture_of_other_formulas": [{"formula": "La8P3Te4S", "space_group": "R-3m", "share_of_atoms": 0.545, "formation_energy_eV_per_atom": -1.978, "structure_is_from": "Alexandria"}, {"formula": "La6PTe5", "space_group": "C2/m", "share_of_atoms": 0.273, "formation_energy_eV_per_atom": -1.871, "structure_is_from": "Alexandria"}, {"formula": "LaS", "space_group": "Fm-3m", "share_of_atoms": 0.182, "formation_energy_eV_per_atom": -2.466, "structure_is_from": "the Materials Project"}], "energy_above_that_mixture_meV_per_atom": -2}, "structure": {"cell": {"a": 7.489, "b": 4.329, "c": 7.793, "beta": 108.76}, "sites": [["La", "2m", 0.2593, 0, 0.7861], ["La", "2n", 0.2359, 0.5, 0.2143], ["P", "1a", 0, 0, 0], ["Te", "1f", 0, 0.5, 0.5], ["Te", "1g", 0.5, 0, 0.5], ["S", "1e", 0.5, 0.5, 0]], "relaxed_in": "r²SCAN+rVV10", "before_relaxation": {"source": "a calculated one from the Alexandria database", "space_group": "P2/m", "cell": {"a": 7.497, "b": 4.335, "c": 7.822, "beta": 108.66}, "sites": [["La", "2m", 0.2601, 0, 0.7867], ["La", "2n", 0.2357, 0.5, 0.2136], ["P", "1a", 0, 0, 0], ["Te", "1f", 0, 0.5, 0.5], ["Te", "1g", 0.5, 0, 0.5], ["S", "1e", 0.5, 0.5, 0]]}}, "notes_on_the_results": {"notes": ["Through its 1 P, 3 Te and 2 S, La1 shares edges with 12 La, and corners with 6 La (La–P/S/Te–La 180°). Through its 2 P, 3 Te and 1 S, La2 shares edges with 12 La, and corners with 6 La (La–P/S/Te–La 180°).", "No lower state came from starting with parallel spins."], "on_the_method": {"known_error": "On compounds with a large volume per atom in our tests, it missed measured formation enthalpies by 0.06 eV per atom and volumes by 1.7% on average. Its competing phases and elements may have used any of our builds. Put on one zero, their energies agreed within 0.13 meV per atom in nine of ten, but about one magnetic run in fifty ended in another state."}}, "run_times": {"relaxation_and_ground_state": ["The learned potential PET-MAD, first guess at the structure, which DFT may not use (8 atoms): 19 s on 4 vCPUs (AMD EPYC).", "r²SCAN+rVV10 single point, 2 runs (8 atoms): 16 s (140 k-points, light settings) and 21 s (36 k-points, spin-polarised) on 4 vCPUs (AMD EPYC).", "r²SCAN+rVV10 single point, 3 runs (8 atoms): from 8 s (140 k-points, spin-polarised, light settings) to 12 s (384 k-points) on 16 vCPUs (AMD EPYC), summing to 31 s.", "r²SCAN+rVV10 relaxation (8 atoms, 168 k-points, 4 steps): 11 s on 16 vCPUs (AMD EPYC).", "r²SCAN+rVV10 single point with band energies (8 atoms, 200 k-points, bands at 281 k-points): 15 s on 16 vCPUs (AMD EPYC).", "r²SCAN+rVV10 single point with density of states (8 atoms, 80 k-points, 640-point k-mesh for the density of states): 12 s on 16 vCPUs (AMD EPYC).", "r²SCAN+rVV10+SOC single point with density of states (8 atoms, 80 k-points, 640-point k-mesh for the density of states): 39 s on 16 vCPUs (AMD EPYC).", "Together these used 33 vCPU-minutes."]}}